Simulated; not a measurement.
{"formula": "Mg2Rh5GeB2", "space_group": "P4/mbm", "property": "surface energy and work function", "of": {"face": "(1 0 0)", "termination": "Rh, with Mg at 1.05 Å beneath it as cut"}, "method": {"name": "r²SCAN on a slab", "program": "dft", "known_error": "In our r²SCAN tests, work functions were 0.2 eV too low on average and up to 0.7 (37 faces of 16 crystals), and five elements' mean surface energies within 21% of measurement; compounds' are untested."}, "notes": ["The surface stress is rough: in our test on one face of a metal, it went from 0.8 to 1.9 N/m with the mesh and the thickness.", "The cut isn't flat, but goes round some atoms.", "The cut breaks 29.5 Mg–Rh (2.79 Å), 14.7 Rh–Ge (2.56 Å), 14.7 Rh–Rh (2.97 Å) and 7.4 Mg–B (2.65 Å) bonds per nm², for the two new faces together.", "The slab is bare and stoichiometric. A learned potential (PET-OMat) chose its cut and starting positions, from which r²SCAN relaxed it. A reconstruction may have been missed, and no other thickness was tried."], "structure": {"cell": {"a": 9.331, "c": 2.909}, "sites": [["Mg", "4g", 0.1746, 0.6746, 0], ["Rh", "2c", 0, 0.5, 0.5], ["Rh", "8j", 0.0726, 0.2131, 0.5], ["Ge", "2a", 0, 0, 0], ["B", "4g", 0.375, 0.875, 0]], "relaxed_in": "r²SCAN", "starting_structure": "a measured one from the Crystallography Open Database", "slab": {"atoms": 40, "thickness_A": 18.7, "surface_cell": {"a": 2.91, "b": 9.33, "gamma": 90.0}}}, "values": {"surface_energy_J_per_m2": 2.06, "work_function_eV": 3.97, "tensile_surface_stress_averaged_over_directions_N_per_m": 2.1, "outer_atoms_move_out_from_slab_middle_A": {"Rh": -0.15}}, "ground_state": {"method": "r²SCAN", "program": "dft", "energy_above_hull_meV_per_atom": 0, "magnetic_order": "none"}, "notes_on_the_results": {"notes": ["Another cut of this face gives 2.04 J/m², as the mean of its two sides."]}, "run_times": {"this_property": ["The learned potential PET-OMat, first guess at the structure, which DFT may not use (20 atoms): 11 s on 4 vCPUs (AMD EPYC).", "The learned potential PET-OMat, screening and relaxations of candidate slabs, 3 runs (at most 112 atoms): from 40 s (1 face) to 3.2 min (9 faces) on 16 vCPUs (AMD EPYC), summing to 5.2 min.", "r²SCAN relaxation in a fixed cell, 6 runs (cell with vacuum): from 54 s (40 atoms, 39 k-points, 5 steps) to 2.8 min (60 atoms, 26 k-points, 5 steps) on 16 vCPUs (AMD EPYC), summing to 11 min.", "r²SCAN single point, 10 runs: from 22 s (20 atoms, 950 k-points) to 2.1 min (80 atoms, 50 k-points, cell with vacuum) on 16 vCPUs (AMD EPYC), summing to 12 min.", "Together these used 7.7 vCPU-hours.", "These runs were for 6 cuts of its faces together."]}}